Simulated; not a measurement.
{"formula": "Ga2O3", "space_group": "C2/m", "property": "point defect", "of": {"defect": "Zr on Ga's site", "site": ["Ga", "4i", 0.3413, 0, 0.1855]}, "method": {"name": "HSE06 supercell at one k-point, with the atoms relaxed from where r²SCAN left them after a search in PBEsol, and corrected for its size, with r²SCAN's changes of energy in a larger supercell of 160 atoms", "program": "VASP 6.6.1, with our DFT code for the band gap and the permittivities, and pydefect 0.10.1 for the correction", "known_error": "Twenty donors' levels were 0.13 eV from measured ones on average, but the eight deeper than 0.1 eV were 0.3 off and the worst 1.2; those tests had no larger supercell and no relaxation in the hybrid. This method failed a later check on impurities of many sorts, though it would have passed without the cases in Ge. It missed 11 of 52 measured levels, and we allowed at most a fifth. With each missed one put at a band edge, it was off by 17% of the gap on average, and a guess of mid-gap by 24%. That leaves out 54 more, which it hadn't settled or hadn't been run for. Of the 33 in hosts other than Ge it missed 2, and was off by 9%, against that guess's 24%."}, "notes": ["Where Zr has a partly filled d or f shell, its levels are less sure, since its starting structures and spins are r²SCAN's, and a hybrid too can misplace such a shell.", "A DX centre isn't ruled out, since the search has missed that deep state of charge −1 in other such donors. Only the nearest neighbours are listed, so longer bonds may be left out. An element's sites are numbered in the order in which the structure lists them.", "The remaining notes are on the crystal's structure and ground state.", "The gap in r²SCAN is typically 20 to 30% too narrow, by our tests."], "caution": "Some of these results are doubtful; see the notes after them.", "structure": {"cell": {"a": 12.255, "b": 3.039, "c": 5.808, "beta": 103.81}, "sites": [["Ga", "4i", 0.0905, 0, 0.2948], ["Ga", "4i", 0.3413, 0, 0.1855], ["O", "4i", 0.1642, 0, 0.6092], ["O", "4i", 0.1733, 0, 0.0635], ["O", "4i", 0.4963, 0, 0.7562]], "relaxed_in": "r²SCAN", "starting_structure": "a measured one from the Crystallography Open Database"}, "values": {"host_band_gap_eV": 4.21, "stable_charges": [1, 0], "further_charges_may_be_stable": true, "transition_levels": [{"charges": "+1/0", "above_valence_band_eV": 4.18, "below_conduction_band_eV": 0.03, "kind": "shallow donor"}]}, "ground_state": {"method": "r²SCAN", "program": "our DFT code", "energy_above_hull_meV_per_atom": 0, "magnetic_order": "none"}, "notes_on_the_results": {"notes": ["Charges from +1 to −1 were calculated, in a supercell of 80 atoms whose images lie 9.5 Å apart. There, at one mean-value k-point, away from Γ, VASP relaxed 24 defect structures with PBEsol, and then, with r²SCAN, the best at each charge that the defect held. A relaxation stops, often at its first step in the second functional, once it is predicted to gain under 4 meV more in the first or 8 meV in the second, and that gain is counted. One that runs out of steps may have up to 50 meV left. The size correction (after Kumagai and Oba) uses a static permittivity of 10.0 to 12.4 by axis. Each of two sites of Ga had its own search through the charges. The numbers here are for the site Ga2, on which the defect costs least in r²SCAN, to within 0.05 eV, at a charge of +1.", "VASP then relaxed the perfect cell and two of the defect's structures in HSE06, on the same lattice. The perfect cell's atoms moved by up to 0.01 Å, which gained 0.03 eV, and the defect's structures were given the same moves beforehand. The valence-band top is the perfect cell's highest level, moved by r²SCAN's step from its k-point to the true top. The gap of 4.21 eV is HSE06's by our DFT code on r²SCAN's structure, plus the 0.03 eV by which relaxing widened it at the cell's k-point.", "With r²SCAN, VASP also relaxed the states that are stable or nearly so in a larger supercell, of 160 atoms whose images lie 12.2 Å apart, and corrected them likewise. That changed their energies by −0.01 eV at +1. HSE06 wasn't run in that cell, and its energies at those charges are given the same changes.", "As the Fermi level rises through the gap, the defect's charge goes from +1 to 0. (+1/0) is shallow: no deeper state of its electron was found, and a hydrogen-like model with a calculated band mass of 0.26 free-electron masses binds it by roughly 0.03 eV. No negative state was found to be stable in the gap.", "Counting from the valence-band top, the study from r²SCAN's energies, in HSE06's gap of 4.18 eV on r²SCAN's structure, has (+1/0) shallow, about 0.03 eV from the conduction-band bottom by a hydrogen-like model.", "At a charge of +1, it has 6 O at 2.01 to 2.17 Å, where Ga had 6 O at 1.94 to 2.08 Å.", "In HSE06 some of the charge is in a band at a charge of 0, so that state is left out.", "The defect's own relaxation in HSE06 gained 0.04 eV at +1.", "The levels on the other site are only for information, and are from r²SCAN's energies in the first supercell, counted from HSE06's valence-band top. On Ga1 it costs 0.76 eV more in mid-gap, and has (+1/0) shallow, about 0.03 eV from the conduction-band bottom by a hydrogen-like model.", "These further numbers aren't settled. A state at a charge of 0 isn't counted, since some of the charge is in a band. If it is counted, then by HSE06's own states, at +1 and 0, (+1/0) lies 0.61 eV inside the conduction band. The energy of so spread an electron depends on the cell. At its one k-point, the perfect crystal's lowest empty level lies 0.88 eV above the conduction-band bottom, and the electron gains up to 0.16 eV by exchange with itself.", "A shallow level's depth isn't the hybrid's own, since the model takes its mass and permittivity from the study in r²SCAN. HSE06 often makes so wide a gap too narrow, by a few tenths of an eV or, in the widest, by over 2 eV, so levels may lie further from one edge or both than is given, and one just inside the true gap may be missed."]}, "run_times": {"this_property": ["Our DFT code, r²SCAN single point (10 atoms, 96 k-points): 14 s on 4 vCPUs (Intel Xeon).", "Our DFT code, HSE06 single point with band energies (10 atoms, 72 k-points, bands at 5 k-points): 32 s on 16 vCPUs (Intel Xeon).", "Our DFT code, r²SCAN single point with band energies (10 atoms, 200 k-points, bands at 4 k-points): 5 s on 4 vCPUs (Intel Xeon).", "Our DFT code, r²SCAN DFPT Γ-point phonons, permittivity and Born charges with their ground state (10 atoms, 96 k-points, 96-point k-mesh for the density and further k-points of its own for the field's response): 20 s on 16 vCPUs (Intel Xeon).", "pydefect, finite-size charge corrections, 25 runs: 2 to 3 s each on 4 vCPUs (AMD EPYC), summing to 56 s.", "Its runs, timed or not, include those on the perfect crystal, and the semilocal search for the defect's structures."]}}